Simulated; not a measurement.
{"formula": "Sc5Co2Sn", "space_group": "I4/mcm", "property": "orbital make-up of the electronic states", "method": {"name": "r²SCAN, with Löwdin's projections of the states", "program": "our DFT code", "known_error": "In our tests on 61 crystals, our DFT code and VASP agreed within 0.05 eV on a centre and 1 point on a share nine times in ten, but another choice of orbitals often changes a share by 10 to 60% of itself, and typically moves a centre by 0.1 eV, or by 0.3 for an early metal's d and 0.7 for a metal's p."}, "notes": ["Our DFT code projects the states on free atoms' orbitals, made orthogonal by Löwdin's method, and our own script averages over energy, so counts and shares are approximate.", "A shell's centre is the mean energy of the middle 80% of its filled states, over all its element's atoms, and its marks are the means around their 10% and 90% points. Its count includes its share of the bonds, so a formally empty shell has one too.", "Energies are from the Fermi level, and states are counted down to −12 eV, or −17 for Sc 3d, Sn 5s and Sn 5p. A shell may have gaps between its marks, so its centre is a mean and needn't be a level. Weight in a distant band can pull a mark far out, and the centre too.", "Densities of states are of both spins, and are converged to about 5%, except beside narrow peaks and in dips. Those at the Fermi level are averaged over about 0.1 eV, so beside a steep edge they take in its tail.", "The rest of the states lies in shells that aren't named, such as most elements' outer s, or in no orbital, as between the atoms. Most metals' empty p shells aren't projected on, so their neighbours' counts and shares take in part of that weight.", "The d shell of Sc is wide enough to take in part of the neighbours' states, so its weight in the filled states and at the Fermi level can be too high.", "These states are calculated without spin–orbit coupling, which would split Sn 5p.", "The remaining notes are on the crystal's structure and ground state.", "r²SCAN puts the magnetic metals Cr, Fe and Co too low in energy beside many of their compounds, so one that has been made can seem unstable, most of all where that element is among its competing phases.", "r²SCAN can give a metal moments that are too large, or that the real one lacks, and can choose the wrong order."], "caution": "The crystal's structure or ground state is in some doubt; see the notes after the results.", "values": {"filled_shells": {"Sc 3d": {"electrons_per_atom": 1.8, "centre_eV": -1.62, "lower_mark_eV": -3.5, "upper_mark_eV": -0.2}, "Co 3d": {"electrons_per_atom": 7.9, "centre_eV": -2.03, "lower_mark_eV": -3.2, "upper_mark_eV": -0.9}, "Sn 5s": {"electrons_per_atom": 1.4, "centre_eV": -7.85, "lower_mark_eV": -8.3, "upper_mark_eV": -5.0}, "Sn 5p": {"electrons_per_atom": 3.6, "centre_eV": -2.44, "lower_mark_eV": -3.8, "upper_mark_eV": -1.0}}, "states_at_the_fermi_level_per_eV_per_atom": 0.63, "mean_states_per_eV_per_atom_in_ranges_from_the_fermi_level": {"−1.5 to 0 eV": 0.92, "−0.3 to 0 eV": 0.73, "0 to 0.3 eV": 1.1, "0 to 1.5 eV": 1.27}, "shares_at_the_fermi_level_percent": {"Sc 3d": 68, "Co 3d": 13, "Sn 5p": 2, "the rest": 17}, "states_at_the_fermi_level_per_eV_per_atom_of_its_element": {"Sc 3d": 0.68, "Co 3d": 0.34, "Sn 5s": 0.006, "Sn 5p": 0.11}}, "structure": {"cell": {"a": 6.856, "c": 13.936}, "sites": [["Sc", "4c", 0, 0, 0], ["Sc", "16l", 0.1742, 0.6742, 0.132], ["Co", "8h", 0.386, 0.886, 0], ["Sn", "4a", 0, 0, 0.25]], "relaxed_in": "r²SCAN", "starting_structure": "a calculated one from the Alexandria database"}, "ground_state": {"method": "r²SCAN", "program": "our DFT code", "energy_above_hull_meV_per_atom": 70, "magnetic_order": "antiferromagnetic"}, "notes_on_the_results": {"notes": ["Within 1.5 eV of the Fermi level the density of states, per eV and atom and averaged over about 0.1 eV, is highest (1.70) at +0.70 eV. Within 1.5 eV of the Fermi level it is lowest (0.57) at −0.55 eV.", "The remaining notes are on the crystal's structure and ground state.", "In its magnetic order, a distortion strains the crystal by up to 0.3%, which is averaged out in the structure that is given."]}, "run_times": {"this_property": ["Our DFT code, r²SCAN single point with density of states, 2 runs (32 atoms, 567-point k-mesh for the density of states, spin-polarised): 19 min (100 k-points) and 48 min (294 k-points) on 16 vCPUs."]}}